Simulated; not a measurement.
{"film": "amorphous In–Ga–Zn oxide (In:Ga:Zn = 4:1:1)", "defect": "one added H", "series": "Added H atoms in amorphous In–Ga–Zn oxide (In:Ga:Zn = 4:1:1), from site to site", "method": "Plane-wave PAW DFT in our DFT code, at the one k-point (¼, ¼, ¼) and at the film's own fixed lattice. r²SCAN found the structures, with the middle of a smooth cutoff at 330 eV in the searches and then at 540 eV. HSE06, DD-PBE0 and HISS are single points at those structures, at 510 eV. DD-PBE0 has 1/ε∞ = 0.257 of exact exchange, by the film's calculated ε∞, and HISS is a double range-separated hybrid. An even number of electrons was relaxed without spin, and then tested for a lower magnetic state in r²SCAN, but in the hybrids only at saddles with a narrow gap. \"HSE06, relaxed\" is no single point, but has each structure converged again in HSE06. At each charge DFT relaxed starting structures about the site, and for a full shell that stayed there a learned potential proposed more. The lowest form at the site was taken, which needn't be the lowest in the cell. Where hops were searched, it then settled, step by step, into any lower minimum that it reaches with its electrons kept, either over less than 0.2 eV or, if that minimum is no hop away, by a way no higher than its lowest hop. Values are for the settled form unless they say otherwise. H was searched throughout one sphere, of radius 3.5 Å about an O, so its forms lie at different places. At +1 it's a hydroxyl. At −1 it was searched as H⁻ on metal, and separately as a hydroxyl beside two electrons that metals trap within 4.2 Å of the H, and a level takes the lower of those in each method unless it says otherwise. That second search mostly began by drawing two metals together as the O between them made way. It had no learned potential, hops or settling, so how fast its form arises is unknown, and charge 0 wasn't started from it. A formation energy has the Fermi level at the conduction edge, counts O from ½O₂ and H from ½H₂ at rest, and has Kumagai and Oba's correction for a charge's images. A level (q/q′) is the Fermi level at which those charges tie. Levels are counted from the same method's conduction edge in the perfect cell, with its atoms at rest, so a negative one is in the gap and a positive one in the band. That edge is at Γ, from a 2×2×2 mesh. Electrons that spread over more than a quarter of the atoms are the band's, and give no value. Atoms' shares and charges, lengths and harmonic wavenumbers are r²SCAN's. A free energy adds the ideal gas and three modes for each atom that comes or goes, and no other change in the film's vibrations or edges. To see whether the glass itself had relaxed, each full shell's form was undone, with any missing O put back in the best of up to 25 holes. A form one hop away wasn't, and may include such a gain. It's the end of one of the lowest few hops, and others may end lower. In, Ga and Zn count as bonded to O within 2.65, 2.35 and 2.5 Å, and to H within 2.45, 2.2 and 2.25. A bond to O is broken or made if it passes that by 0.15 Å on both sides. Coordinates are in Å from the O, the vacant site, the H or the middle of two H.", "film's_making": "The film is modelled by 7 cubic, periodic and stoichiometric cells of 174 atoms, with no surface and no hydrogen of their own. A learned potential cooled each from a melt, at 10 K/ps from 1,900 to 700 K, at no pressure. 1 more of this film's cells was dropped for beginning to crystallise. r²SCAN relaxed the cells to zero pressure, though a cube keeps a shear stress of about 1 GPa, and aged them: it put a vacancy (neutral, and +2) or a proton at each O, or a hydride beside each metal atom, relaxed, undid that and relaxed again, and kept any form that was over 0.04 eV lower with no O–O or metal–metal bond. A wider search can still find lower ones. A sputtered or ALD film isn't made so, and its structure may differ.", "known_errors": "At 34 sites r²SCAN's search was repeated with twice the effort and another seed. Of their 60 forms, 49 kept their energy within 0.05 eV. Seven came out lower, by up to 0.4 eV (about 30% of r²SCAN's gap), and four higher, by up to 0.75. Forms in five compositions were relaxed again in cells eight times as large, in r²SCAN at the lower cutoff and with no new search. Some bare vacancies then gave their electrons to the band, and fell by 0.4 to 1.5 eV (30% of r²SCAN's gap or more), so the small cell can hold forms that a film wouldn't. They were all three neutral ones whose filled level lay within 0.3 eV of the conduction edge, three of 13 from there to 0.7, and seven of nine at +1 within 0.6, but none of 13 deeper forms. With electrons kept at the defect, 39 levels moved by 0.05 eV (root mean square; 4% of that gap), and 81 formation energies by 0.06, but 20 others, in which more than five atoms move over 0.5 Å, by 0.18 (15%). At the same structures, 16 r²SCAN levels differed in VASP by 0.04 eV, and 40 formation energies by 0.07 (root mean squares; 3 and 5% of the gap). From each method's conduction edge, 29 levels lay on average 0.57 eV higher in r²SCAN than in the RPA with G₀W₀'s edge, and 0.40 higher in HSE06 (19 and 14% of G₀W₀'s gap). DD-PBE0's and HISS's differed from the RPA's by 2 and 5% of it (root mean squares), though their gaps are 17% wider. Those tests were made before the hydroxyl was searched at −1. With about twice the starts its energy stayed within 0.05 eV at 17 of 24 sites, fell at six, by up to 0.3 eV (about 25% of r²SCAN's gap), and rose at one, by 0.4. A site then also starts from the whole cell's other minima, which lowered about one in eight, by a median of 0.3 eV and up to 1.2. Others may be missed by as much. In cells eight times as large, 20 forms with two electrons trapped beside one H were relaxed again too. Five of the nine whose filled level lay over r²SCAN's conduction edge or within 0.3 eV of it gave them to the band, but none of 11 deeper ones. With their electrons kept, their levels moved by 0.05 eV (root mean square; 3% of r²SCAN's gap). With the hydroxyl, 13 r²SCAN levels differed in VASP by 0.02 eV (2% of the gap), and 11 lay on average 0.57 eV over the RPA's, HSE06's 0.36 over, DD-PBE0's 0.04 under and HISS's 0.06 over (19, 12, 1 and 2% of G₀W₀'s gap). The correction for images puts its whole charge at the H, which by a model of two point charges lowers its level by about 0.02 eV.", "lab_check": "We found no measured thermodynamic level or formation energy of this defect in an amorphous film, so those and their trends with composition are unchecked. r²SCAN and HSE06 make H a shallow donor in crystalline ZnO, In₂O₃ and β-Ga₂O₃, as H or muonium is observed to be, while DD-PBE0 and HISS put its (+1/−1) level 0.3 eV under β-Ga₂O₃'s conduction edge. In dense amorphous InGaZnO₄ each method makes the lowest H⁺ stabler than the lowest H⁻ up to the conduction edge, in all eight cells, and in HSE06 no neutral atom was stable at any of 58 sites, as measured carriers and muons imply. A hydroxyl beside two trapped electrons, which was searched after that check, is stabler than the cell's lowest H⁺ at the edge in one of them in DD-PBE0 and HISS, and in none in r²SCAN or HSE06. With no bar set, H⁻'s filled level there (at the 50 or so sites where it stood out from the valence band) was on average 27% shallower in HSE06 than a measured state that grows with H but may be OH's, and 3 to 6% deeper in HISS and DD-PBE0. Five of hydrogen's harmonic wavenumbers in crystalline ZnO and In₂O₃ were 5.3% from measured ones in r²SCAN (root mean square, with the stretches' anharmonicity taken out), which just misses our bar of 5%. HSE06's gap of amorphous InGaZnO₄ is 21% under measured ones, and DD-PBE0's and HISS's are 8 to 9% over.", "cell": {"atoms": "In48 Ga12 Zn12 O102", "side_Å": 13.05, "film's_density_g/cm³": 6.37}, "site": "cell 4, site 160, an O that was chosen at random, apart from its cell's others", "cell's_gap_eV": {"r²SCAN": 1.27, "HSE06": 2.29, "DD-PBE0": 3.04, "HISS": 3.21, "HSE06, relaxed": 2.35}, "calculated_static_permittivity_in_the_correction": 14.0, "charges": [{"charge": "+1", "starting_structures": "56, of which 9 went to another place or bonding", "hydrogen_is": "a hydroxyl", "hydrogen": [{"nearest_O_Å": 0.983, "next_O_Å": 1.72, "between_those_O_Å": 2.62, "nearest_O's_metals": "In at 2.19 Å (6 O), In at 2.20 Å (6 O)", "Bader_charge_e": 0.61}], "from_the_chosen_site_Å": 1.75, "film's_change": {"furthest_move": "In by 0.54 Å", "move_over_0.5_Å": "1 In", "bonds_made": "1 In–O"}, "atoms_within_3.5_Å_xyz": "H 0.00 0.00 0.00; O 0.88 0.11 0.41; O -1.71 -0.16 0.13; In 0.16 1.64 1.80; O 0.10 -1.31 -2.28; In -1.87 -1.14 -1.68; In 1.53 -2.15 -0.96; In 2.65 1.10 -0.45; Ga -2.26 -0.62 1.85; O -1.43 2.65 0.74; O 0.25 -3.12 0.30; O -1.13 0.31 3.06; O 2.78 -0.64 -1.83; In -3.12 1.45 -0.23; O 1.84 1.93 -2.22; O 1.87 2.86 0.59", "H's_wavenumbers_cm⁻¹": [3372, 1070, 726], "formation_energy_eV": {"r²SCAN": -1.54, "HSE06": -1.44, "DD-PBE0": -1.12, "HISS": -1.14, "HSE06, relaxed": -1.4}, "of_which_the_images'_correction_in_r²SCAN_eV": 0.09, "to_add_for_a_free_energy_eV": {"for its H, against 0.05 bar of H₂": {"100 °C": 0.44, "250 °C": 0.56}}}, {"charge": "0", "searched_without": "any start from the hydroxyl beside trapped electrons, which with one electron may be a form too, and the lowest", "starting_structures": "2, of which 2 gave electrons to the conduction band", "no_form": "r²SCAN found none here, and the hybrids weren't tried."}, {"charge": "−1", "searched_as": "H⁻ on metal", "starting_structures": "45, of which 6 went to another place or bonding and 8 gave electrons to the conduction band", "hydrogen_is": "H on metal", "hydrogen": [{"nearest_O_Å": 2.251, "its_metals": "In at 1.75 Å (5 O), In at 2.05 Å (6 O)", "Bader_charge_e": -0.38}], "from_the_chosen_site_Å": 3.31, "film's_change": {"furthest_move": "O by 0.83 Å", "move_over_0.5_Å": "3 O", "bonds_broken": "1 In–O and 1 Ga–O", "bonds_made": "1 In–O and 2 Zn–O"}, "atoms_within_3.5_Å_xyz": "H 0.00 0.00 0.00; In 0.92 -0.53 -1.39; In -0.84 -0.67 1.75; O 0.89 0.86 1.88; O -0.57 1.06 -2.23; O -2.53 -0.20 0.09; O -0.27 -2.49 0.88; O 2.78 0.48 -0.31; O -0.79 -1.97 -2.01; In -2.26 -0.41 -2.07; O 2.12 -2.25 -0.79; O 1.46 2.83 -0.47; Ga 2.37 1.92 1.12; O -1.70 1.14 2.64; Ga 1.50 -2.92 0.83; In -0.47 3.04 -1.50", "H's_wavenumbers_cm⁻¹": [1720, 745, 707], "highest_filled_Kohn–Sham_level_with_over_8%_on_H,_where_near_or_over_the_valence_edge_eV": {"r²SCAN": -0.81, "HSE06": -1.62, "DD-PBE0": -2.36, "HISS": -2.4, "HSE06, relaxed": -1.7}, "formation_energy_eV": {"r²SCAN": 1.45, "HSE06": 1.3, "DD-PBE0": 0.96, "HISS": 0.88, "HSE06, relaxed": 1.25}, "of_which_the_images'_correction_in_r²SCAN_eV": 0.1, "a_lower_form_one_hop_away": {"hop": "H moves among the metals", "barrier_in_r²SCAN_eV": 0.96, "formation_energy_eV": {"r²SCAN": 1.4, "HSE06": 1.25, "DD-PBE0": 0.91, "HISS": 0.78, "HSE06, relaxed": 1.19}}, "to_add_for_a_free_energy_eV": {"for its H, against 0.05 bar of H₂": {"100 °C": 0.31}}}, {"charge": "−1", "searched_as": "a hydroxyl beside two trapped electrons", "starting_structures": "91, of which 63 gave electrons to the conduction band, 7 trapped their charge elsewhere in the film and 8 went to another place or bonding", "hydrogen_is": "a hydroxyl", "hydrogen": [{"nearest_O_Å": 0.985, "next_O_Å": 1.81, "between_those_O_Å": 2.78, "nearest_O's_metals": "In at 2.11 Å (5 O), Zn at 2.12 Å (4 O), Zn at 2.42 Å (5 O)", "Bader_charge_e": 0.59}], "trapped_electrons": {"of_the_highest_filled_level": "Ga with 3 O has 22% (and gains 0.76 e), Zn with 4 O has 16% (and gains 0.28 e)", "closest_of_those_metals": "Ga–Zn at 2.44 Å, against 2.96 in the perfect film"}, "from_the_chosen_site_Å": 2.42, "film's_change": {"furthest_move": "O by 1.52 Å", "move_over_0.5_Å": "1 O", "bonds_broken": "1 Ga–O"}, "atoms_within_3.5_Å_xyz": "H 0.00 0.00 0.00; O -0.38 0.20 -0.89; O 0.56 -0.14 1.71; Zn -0.79 -1.86 -1.13; Ga 0.57 1.68 1.69; In 1.15 1.32 -1.81; O 1.31 2.29 0.08; Zn -2.57 0.95 -0.18; Ga 1.55 -2.30 -0.61; O -2.65 -1.10 -0.48; O 2.77 -0.91 -0.14; O -0.98 2.61 1.39; In 2.47 -1.14 1.97; O -1.99 2.49 -1.20; In -0.59 -1.32 3.12", "H's_wavenumbers_cm⁻¹": [3312, 1111, 893], "trapped_electrons'_Kohn–Sham_level_eV": {"r²SCAN": 0.1, "HSE06": -0.37, "DD-PBE0": -1.06, "HISS": -0.85, "HSE06, relaxed": -0.52}, "formation_energy_eV": {"r²SCAN": 1.17, "HSE06": 1.11, "DD-PBE0": 0.8, "HISS": 0.96, "HSE06, relaxed": 1.06}, "of_which_the_images'_correction_in_r²SCAN_eV": 0.09, "to_add_for_a_free_energy_eV": {"for its H, against 0.05 bar of H₂": {"100 °C": 0.45}}, "relaxed_at_+1,_in_r²SCAN_at_the_lower_cutoff": {"over_the_form_given_at_+1_eV": 0.69, "film's_furthest_atom_from_its_first_place_Å": 0.34}}], "level_(+1/−1)_from_the_conduction_edge_eV": {"r²SCAN": 1.35, "HSE06": 1.28, "DD-PBE0": 0.96, "HISS": 1.01, "HSE06, relaxed": 1.23}, "that_level_with_each_form_at_−1_eV": {"searched as H⁻ on metal": {"r²SCAN": 1.5, "HSE06": 1.37, "DD-PBE0": 1.04, "HISS": 1.01, "HSE06, relaxed": 1.33}, "searched as a hydroxyl beside two trapped electrons": {"r²SCAN": 1.35, "HSE06": 1.28, "DD-PBE0": 0.96, "HISS": 1.05, "HSE06, relaxed": 1.23}}, "that_level_with_the_lower_forms_one_hop_away_eV": {"r²SCAN": 1.35, "HSE06": 1.28, "DD-PBE0": 0.96, "HISS": 0.96, "HSE06, relaxed": 1.23}, "stable_charge_at_the_conduction_edge,_before_any_hop": {"r²SCAN": "+1", "HSE06": "+1", "DD-PBE0": "+1", "HISS": "+1", "HSE06, relaxed": "+1"}, "those_methods_agree_on_it": true, "notes": ["In the second form at −1, in r²SCAN, the highest filled level lies over the conduction edge or within 0.3 eV of it, so in a larger cell the band may take its electrons."], "note_on_the_runs": "A run of rough relaxations has up to four, with the time of all and the steps of the longest.", "run_times": ["rough r²SCAN relaxations of a search, in our DFT code, 33 runs (174 to 175 atoms): 46 to 571 s each on 8 vCPUs (AMD EPYC, Intel Xeon).", "relaxations with a learned potential, and not DFT, 2 runs (175 atoms): 7 to 8 s each on one shared H100.", "r²SCAN relaxation and single point, in our DFT code, 4 runs (174 to 175 atoms): 268 to 526 s each on 8 vCPUs (AMD EPYC, Intel Xeon).", "single points in HSE06, DD-PBE0, HISS, with the search for lower states, in our DFT code, 3 runs (174 to 175 atoms): 40 to 54 s each on one H200.", "HSE06 relaxation and single point, in our DFT code, 3 runs (174 to 175 atoms): 21 to 31 s each on one H200.", "r²SCAN force constants by finite differences, in our DFT code, 3 runs (175 atoms): 238 to 1,086 s each on 8 vCPUs (AMD EPYC, Intel Xeon).", "the molecule H₂ in each method, in our DFT code (2 atoms): 136 s on one H200.", "rough r²SCAN relaxations of a search, in our DFT code, 25 runs (174 to 175 atoms): 135 to 2,516 s each on 4 vCPUs (AMD EPYC, Intel Xeon).", "single points in HSE06, DD-PBE0, HISS, with the search for lower states, in our DFT code (175 atoms): 55 s on one H100.", "HSE06 relaxation and single point, in our DFT code (175 atoms): 41 s on one H100.", "r²SCAN relaxation and single point, in our DFT code (174 atoms): 15 s on one H200.", "single points in r²SCAN, HSE06, DD-PBE0, HISS, with the search for lower states, in our DFT code (174 atoms): 136 s on one H200.", "single points in HSE06, with the search for lower states, in our DFT code (174 atoms): 38 s on one H200."]}